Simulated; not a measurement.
{"formula": "CaZn(CO3)2", "space_group": "R-3", "property": "point defect", "of": {"defect": "Li on Ca's site"}, "method": {"name": "HSE06 supercell at one k-point, with the atoms held where r²SCAN left them after a search in PBEsol, and corrected for its size", "program": "VASP 6.6.1, with our DFT code for the band gap and the permittivities, and pydefect 0.10.1 for the correction", "known_error": "Only two deep acceptors' levels were checked, which were 0.06 and 0.13 eV deeper than measured; it binds localised holes less deeply than our study in r²SCAN, by up to 2 eV in the widest gaps."}, "notes": ["Charges from +1 to −1 were calculated, in a supercell of 80 atoms whose images lie 9.6 Å apart. There, at one mean-value k-point, away from Γ, VASP relaxed eight defect structures with PBEsol, and then, with r²SCAN, the best at each charge that the defect held. A relaxation stops, often at its first step in the second functional, once it is predicted to gain under 4 meV more in the first or 8 meV in the second, and that gain is counted. One that runs out of steps may have up to 50 meV left. The size correction (after Kumagai and Oba) uses a static permittivity of 8.0 to 9.9 by axis.", "Only the nearest neighbours are listed, so longer bonds may be left out.", "The remaining notes are on the crystal's structure and ground state.", "The gap in r²SCAN is typically 20 to 30% too narrow, by our tests."], "caution": "Some of these results are doubtful; see the notes after them.", "structure": {"cell": {"a": 4.812, "c": 16.017}, "sites": [["Ca", "3a", 0, 0, 0], ["Zn", "3b", 0, 0, 0.5], ["C", "6c", 0, 0, 0.2423], ["O", "18f", 0.0275, 0.2799, 0.2436]], "relaxed_in": "r²SCAN", "starting_structure": "a calculated one from the Materials Project"}, "values": {"host_band_gap_eV": 6.18, "stable_charges": [0, -1], "further_charges_may_be_stable": true, "transition_levels": [{"charges": "0/-1", "above_valence_band_eV": 0.61, "below_conduction_band_eV": 5.57}]}, "ground_state": {"method": "r²SCAN", "program": "our DFT code", "energy_above_hull_meV_per_atom": 1, "magnetic_order": "none"}, "notes_on_the_results": {"notes": ["VASP then ran HSE06 on two of the defect's structures and on the perfect cell, with the atoms held. Those are the states that were stable in r²SCAN or might become so, and the hybrid hasn't tested any other charge. The valence-band top is the perfect cell's highest level, moved by r²SCAN's step from its k-point to the true top, and the gap of 6.2 eV is HSE06's by our DFT code.", "As the Fermi level rises through the gap, the defect's charge goes from 0 to −1. (0/−1) lies 0.61 eV above the valence-band top and 5.57 eV below the conduction-band bottom. No positive state was found to be stable in the gap (but no starting structure put a second hole into the first one's distortion).", "Counting from the valence-band top, the study from r²SCAN's energies, in the same gap, has (0/−1) at 1.47 eV. That study's energy at a charge of 0 isn't plain r²SCAN's, whose self-interaction tends to spread a carrier. The trapped hole's energy is taken from its orbital, as calculated in the same structure without that carrier.", "At a charge of −1, it has 6 O at 2.25 to 2.35 Å, where Ca had 6 O at 2.36 Å. At a charge of 0, with one unpaired electron and 80% of the atoms' spin on two O, it has 3 O at 2.00 to 2.04 Å, where Ca had 6 O at 2.36 Å (of which 3 O are now 2.68 to 2.74 Å away), and lies 0.6 Å off the site.", "With self-interaction taken out, the study in r²SCAN traps a hole 1.47 eV from the valence-band top, at a charge of 0. Methods can differ by half an eV or more on such a carrier, even on one structure.", "HSE06 often makes so wide a gap too narrow, by a few tenths of an eV or, in the widest, by over 2 eV, so levels may lie further from one edge or both than is given, and one just inside the true gap may be missed."]}, "run_times": {"this_property": ["Our DFT code, r²SCAN single point (10 atoms, 98 k-points): 5 s on 4 vCPUs (AMD EPYC).", "Our DFT code, HSE06 single point with band energies (10 atoms, 4×4×4 k-mesh, bands at 2 k-points): 18 s on 16 vCPUs (AMD EPYC).", "Our DFT code, r²SCAN single point with band energies (10 atoms, 196 k-points, bands at 4 k-points): 7 s on 4 vCPUs (AMD EPYC).", "Our DFT code, r²SCAN DFPT Γ-point phonons, permittivity and Born charges with their ground state (10 atoms, 98 k-points, further k-points of its own for the field's response): 14 s on 16 vCPUs (AMD EPYC).", "pydefect, finite-size charge corrections, 13 runs: 2 to 3 s each on 4 vCPUs (AMD EPYC), summing to 31 s.", "Its runs, timed or not, include those on the perfect crystal, and the semilocal search for the defect's structures."]}}